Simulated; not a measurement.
{"series": "CC(O)CHC(C)O*, on the clean faces of conductors", "what_changes": "the face", "about": "These values are gathered from the members' own records, and the series may have further members that aren't given here. A pair of members is compared in the methods that have both. The methods disagree on it if two put it in opposite orders, each by more than any stated margin, and it's otherwise too close to tell if one is within that margin. Signs are counted likewise. A percentage is null where the mean size is within the margin. Agreement between methods doesn't show that they're right.", "quantities": [{"quantity": "the energy of 5 CH4(g) + 2 H2O(g) → CC(O)CHC(C)O* + 11.5 H2(g), in eV", "methods_and_checks": ["Plane-wave PAW DFT. rev-vdW-DF2 made the structures and vibrations, from starts that learned potentials proposed, and r²SCAN+rVV10, optB88-vdW and RPBE are single points on those structures. optB88-vdW is close kin to rev-vdW-DF2, so their agreement shows little, and RPBE has no dispersion, so it binds large fragments too weakly. A star marks what is adsorbed. Each fragment is alone in its cell on a clean face, where a film that grows is crowded and rough. Energies are electronic, with no zero-point energy unless they say so. Against 9 binding energies of H, O and small molecules on Ru, Rh and Ir, derived from measurements, the mean absolute error was 0.33 eV (29% of the mean size) in rev-vdW-DF2, 0.49 (43%) in r²SCAN+rVV10, 0.33 (29%) in optB88-vdW and 0.29 (25%) in RPBE. In rev-vdW-DF2, all of them were too strong. RPBE's error is mostly that of NH₃ and two alkanes, which it binds too weakly or not at all. In rev-vdW-DF2, 7 differences between them of over 0.2 eV (0.61 on average) were 25% off, and 100% had the right sign. So rev-vdW-DF2 missed our pass mark (0.2 eV and 25%, with differences under 50% off and 85% right in sign). Trends between faces are barely tested. No measured case had a halogen, a precursor or a large ligand, or was on Mo or a compound."], "members": [{"member": "Mo(111)", "rev-vdW-DF2": 4.36, "r²SCAN+rVV10": 5.0, "optB88-vdW": 4.46, "RPBE": 6.86}, {"member": "Rh(211)", "rev-vdW-DF2": 5.77, "r²SCAN+rVV10": 6.28, "optB88-vdW": 5.89, "RPBE": 8.2}, {"member": "η₂-CuAl(001)", "rev-vdW-DF2": 6.81, "r²SCAN+rVV10": 7.75, "optB88-vdW": 6.48, "RPBE": 8.95}], "agreement": {"margin": 0.05, "all methods but RPBE": {"on_each_member's_sign": {"agree": 3, "disagree": 0}, "on_each_pair's_order": {"agree": 3, "disagree": 0}}, "all methods": {"on_each_member's_sign": {"agree": 3, "disagree": 0}, "on_each_pair's_order": {"agree": 3, "disagree": 0}}, "r²SCAN+rVV10 against rev-vdW-DF2": {"on_each_member's_sign": {"agree": 3, "disagree": 0}, "on_each_pair's_order": {"agree": 3, "disagree": 0}, "mean_difference": 0.697, "mean_absolute_difference_as_percent_of_the_mean_size": 12.3, "mean_absolute_difference_in_changes_between_members_as_percent_of_their_mean_size": 17.6}, "optB88-vdW against rev-vdW-DF2": {"on_each_member's_sign": {"agree": 3, "disagree": 0}, "on_each_pair's_order": {"agree": 3, "disagree": 0}, "mean_difference": -0.0367, "mean_absolute_difference_as_percent_of_the_mean_size": 3.2, "mean_absolute_difference_in_changes_between_members_as_percent_of_their_mean_size": 18.4}, "RPBE against rev-vdW-DF2": {"on_each_member's_sign": {"agree": 3, "disagree": 0}, "on_each_pair's_order": {"agree": 3, "disagree": 0}, "mean_difference": 2.36, "mean_absolute_difference_as_percent_of_the_mean_size": 41.7, "mean_absolute_difference_in_changes_between_members_as_percent_of_their_mean_size": 14.7}}}]}